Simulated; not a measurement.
{"formula": "Y2Pd3Pt3", "space_group": "Pmmm", "property": "optical response and colour of a metal", "method": {"name": "r²SCAN", "program": "dft", "known_error": "In our tests on 21 metals, its reflectance near 633 nm missed the measured one by 4 percentage points in the median, but by 19 to 28 in copper, TiN and AuAl₂, and in an earlier test by 38 in VN."}, "notes": ["The spectrum is that of independent particles, without local fields or spin–orbit coupling. The free electrons' damping isn't calculated, but taken as 0.1 eV. The transitions between bands are smeared by 0.1 eV, and their lifetimes, which would smooth peaks and dips, are left out.", "A reflectance is a flat surface's at normal incidence, and the colour is that of its mirror reflection in daylight. They and ε are means over polarisations. The film is free-standing and has that mean ε, and the sunlight is AM1.5G. The sphere is far smaller than the wavelength, and a value for a range is a mean over photon energy.", "The lowest plasmon is taken as the first energy at which ε₁ rises through zero with an ε₂ under 2, or under 5 if that zero is sharp. The strongest peak of energy loss can lie far higher. Over 8 eV ε₁ often grazes zero, so the plasmon can be many eV wide, and another zero could have counted. Its energy hasn't been tested against measurement."], "values": {"unscreened_plasma_energy_of_free_electrons_eV": 4.85, "least_unscreened_plasma_energy_over_polarisations_eV": 4.45, "polarisation_of_plasmon_and_onset": "along c", "lowest_plasmon_eV": 8.55, "interband_onset_eV": null, "reflectance_percent": {"450 nm": 58, "550 nm": 57, "633 nm": 50, "650 nm": 48}, "permittivity_at_633_nm": {"ε1": 18, "ε2": 21}, "interband_ε2": {"0.5 eV": 14, "0.75 eV": 8.8, "1 eV": 7.3, "1.25 eV": 9.4, "1.5 eV": 15, "2 eV": 22, "3 eV": 19, "5 eV": 10}, "colour_CIELAB": {"L*": 79, "a*": -5, "b*": -2, "C*": 5}, "sunlight_absorbed_by_an_opaque_piece_percent": 47, "daylight_through_a_10_nm_film_percent": 14, "width_of_hyperbolic_range_eV": 0.0, "absorption_of_a_small_sphere_in_water_um2_per_um3": {"400 to 700 nm": 9.6, "700 to 1350 nm": 5.8}, "mean_interband_ε2_from_800_to_2500_nm": 10}, "structure": {"cell": {"a": 4.085, "b": 4.133, "c": 8.144}, "sites": [["Y", "2q", 0, 0, 0.2503], ["Pd", "1b", 0.5, 0, 0], ["Pd", "1d", 0.5, 0, 0.5], ["Pd", "1e", 0, 0.5, 0], ["Pt", "1g", 0, 0.5, 0.5], ["Pt", "2t", 0.5, 0.5, 0.2499]], "relaxed_in": "r²SCAN", "starting_structure": "a calculated one from the Alexandria database"}, "ground_state": {"method": "r²SCAN", "program": "dft", "energy_above_hull_meV_per_atom": 1, "magnetic_order": "none"}, "notes_on_the_results": {"notes": ["The free electrons' plasma energy is 4.85 eV (4.9 along a, 4.4 along b and 5.1 along c). The plasmon is given for light polarised along c, where the crystal conducts best. That polarisation's ε₁ first rises through zero at 1.17 eV, but with an ε₂ of 16 that is too damped to count as a plasmon. The lowest zero that is sharp, or has little loss, is the plasmon at 8.55 eV. By axis, the lowest plasmons are: none under 8 eV (a zero at 1.04 eV is too damped) along a, 0.98 eV along b and none under 8 eV (a zero at 1.17 eV is too damped) along c.", "Up to 8 eV, the mean ε₂ of the transitions between bands has local peaks of 32 at 2.3 eV and 13 at 4.6 eV. For light polarised along c, the ε₂ of the transitions between bands is already over 1 at 0.3 eV, the lowest energy that is looked at, so no onset is given. A clear window, in which it stays under 1 just above the plasmon, is looked for only where the plasmon lies under 5 eV.", "At 633 nm, depending on the polarisation, it reflects 47% along a, 54% along b and 48% along c, a contrast of 6 points by the unrounded values.", "Between 0.5 and 5 eV, a small sphere of it in water absorbs with its most prominent peak at 3.99 eV, where its cross-section for each volume is 45 μm² per μm³ and ε is −3.4 + 8.5i for the polarisation that absorbs most. The sphere's plasmon needs ε₁ near −3.5 and a small ε₂.", "From 3.93 eV to 4.30 eV, ε₁ is negative for one polarisation and positive for another, and that is the widest of several such stretches. But to count as hyperbolic it has to be larger in size than ε₂ in both, and no such range is 0.05 eV wide. Within that stretch it comes nearest at 4.10 eV, where ε is 0.60 + 8.9i along a, 2.6 + 9.3i along b and −2.2 + 7.9i along c."]}, "run_times": {"this_property": ["r²SCAN single point with independent-particle optics (8 atoms, 448 k-points, 224-point k-mesh for the optics, 148 bands, k·p interpolation between the k-points): 2.4 min on 4 vCPUs (AMD EPYC)."]}}